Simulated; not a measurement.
{"formula": "Al2Te5", "space_group": "I4/m", "property": "Seebeck coefficient against doping and temperature", "of": {"carriers": "electrons"}, "method": {"name": "Boltzmann equation at a constant relaxation time, on r²SCAN's bands with spin–orbit coupling and without rVV10", "program": "The DFT code and BoltzTraP2 26.3.1", "known_error": "In our only tests with gaps over 1 eV in r²SCAN, on three oxides and TiCoSb, whose gaps reach 2.2 eV, it fell short of all 14 measured coefficients, typically by a third."}, "notes": ["BoltzTraP2 interpolated the bands from 450 k-points that symmetry leaves distinct, and misses further points near the edges by about 1 meV.", "Each mass is that of one parabolic band with as many electrons and the same conductivity or Seebeck coefficient.", "The values without an axis are for grains of all orientations side by side.", "While one sign of carrier conducts, the coefficient depends on how the relaxation time changes with energy, and not on its length. The second set of values has scattering in proportion to the density of states, which in doped crystals missed measurements by more, nearly always falling short, and sometimes had the wrong sign.", "Doping only moves the Fermi level in the static crystal's bands, which is crude at 10²¹ per cm³. Phonon drag and polarons are left out, and whether the crystal can be so doped or so heated isn't calculated.", "The remaining notes are on the crystal's structure and ground state.", "The gap in r²SCAN+rVV10 is typically 20 to 30% too narrow, by our tests.", "With spin–orbit coupling a gap in r²SCAN+rVV10 is usually too narrow, so it needn't be nearer the real one than the gap without."], "caution": "Some of these results are doubtful; see the notes after them.", "values": {"net_doping_per_cm3": [1e+18, 1e+19, 1e+20, 1e+21], "seebeck_coefficient_microvolt_per_K": {"300 K": [-424, -240, -123, -64], "600 K": [-588, -395, -228, -110], "900 K": [-673, -485, -298, -140]}, "seebeck_coefficient_with_scattering_by_density_of_states_microvolt_per_K": {"300 K": [-331, -148, -43, -11], "600 K": [-456, -263, -107, -29], "900 K": [-541, -347, -169, -55]}, "seebeck_coefficient_by_axis_microvolt_per_K": {"a": {"300 K": [-420, -237, -127, -70], "600 K": [-597, -404, -240, -119], "900 K": [-685, -498, -311, -149]}, "c": {"300 K": [-433, -248, -114, -36], "600 K": [-565, -370, -194, -66], "900 K": [-633, -439, -250, -92]}}, "conductivity_over_relaxation_time_1e18_per_ohm_m_s": {"300 K": [0.046, 0.44, 3.7, 36], "600 K": [0.039, 0.38, 3.6, 33], "900 K": [0.035, 0.35, 3.4, 30]}, "conductivity_over_relaxation_time_by_axis_1e18_per_ohm_m_s": {"a": {"300 K": [0.05, 0.47, 3.9, 44], "600 K": [0.042, 0.42, 4.0, 42], "900 K": [0.04, 0.4, 4.0, 38]}, "c": {"300 K": [0.04, 0.39, 3.4, 20], "600 K": [0.032, 0.32, 2.9, 17], "900 K": [0.024, 0.24, 2.2, 14]}}, "undoped_seebeck_coefficient_microvolt_per_K": {"900 K": -24}, "undoped_seebeck_coefficient_with_scattering_by_density_of_states_microvolt_per_K": {"900 K": -549}, "undoped_seebeck_coefficient_by_axis_microvolt_per_K": {"a": {"900 K": 50}, "c": {"900 K": -401}}, "undoped_conductivity_over_relaxation_time_1e18_per_ohm_m_s": {"900 K": 0.0046}, "undoped_conductivity_over_relaxation_time_by_axis_1e18_per_ohm_m_s": {"a": {"900 K": 0.0058}, "c": {"900 K": 0.0023}}, "undoped_carriers_of_each_sign_per_cm3": {"900 K": 7e+16}, "fermi_level_above_the_conduction_band_bottom_eV": {"300 K": [-0.06, 0.01, 0.11, 0.3], "600 K": [-0.19, -0.07, 0.07, 0.28], "900 K": [-0.37, -0.19, 0.0, 0.25]}, "conductivity_mass_in_electron_masses": {"300 K": [0.61, 0.64, 0.76, 0.78], "600 K": [0.73, 0.74, 0.77, 0.84], "900 K": [0.81, 0.81, 0.83, 0.93]}, "seebeck_mass_in_electron_masses": {"300 K": [0.58, 0.63, 1.0, 2.2], "600 K": [1.0, 1.1, 1.3, 2.0], "900 K": [1.4, 1.4, 1.5, 1.8]}, "highest_power_factor_over_relaxation_time_1e10_W_per_m_K2_s": {"300 K": 15, "600 K": 40, "900 K": 59}, "doping_at_that_power_factor_per_cm3": {"300 K": 1e+21, "600 K": 1e+21, "900 K": 9e+20}, "seebeck_coefficient_at_that_power_factor_microvolt_per_K": {"300 K": -64, "600 K": -110, "900 K": -145}, "with_a_coefficient_of_at_least_100_microvolt_per_K": {"highest_power_factor_over_relaxation_time_1e10_W_per_m_K2_s": {"300 K": 7.3}, "doping_at_that_power_factor_per_cm3": {"300 K": 2e+20}, "seebeck_coefficient_at_that_power_factor_microvolt_per_K": {"300 K": -101}}, "gap_of_these_bands_eV": 1.3}, "structure": {"cell": {"a": 8.051, "c": 6.874}, "sites": [["Al", "4d", 0, 0.5, 0.25], ["Te", "2a", 0, 0, 0], ["Te", "8h", 0.1827, 0.3299, 0]], "relaxed_in": "r²SCAN+rVV10", "starting_structure": "a calculated one from the Alexandria database"}, "ground_state": {"method": "r²SCAN+rVV10", "program": "dft", "energy_above_hull_meV_per_atom": 0, "magnetic_order": "none"}, "notes_on_the_results": {"notes": ["The bands have a gap of 1.30 eV, against a gap of 1.48 eV without spin–orbit coupling.", "Within 0.3 eV of their bottom, the conduction bands have minima at the zone-boundary point k = (1, 0, 0) (one valley) and at the zone-boundary point k = (1, 0, 0) (one valley, 0.25 eV higher). Here k is in the reciprocal axes of the conventional cell. Valleys with a barrier of under 15 meV between them count as one.", "The undoped values hang on the gap, and the coefficient above all on the assumption that electrons and holes have the same relaxation time. At 900 K they hold only for a perfect crystal, since a real one's defects can outnumber so few carriers. At 300 and 600 K the gap is too wide for the sums to give them.", "The highest power factor is sought among the dopings of 10¹⁷ to 10²¹ per cm³ that give the coefficient the carriers' own sign, and leave the Fermi level within 0.5 eV of the gap. At 300 and 600 K it is still rising at one of those limits. At 300 K its coefficient is under 100 μV/K in size, so the carriers' own conduction of heat would leave a poor thermoelectric."]}, "run_times": {"this_property": ["r²SCAN single point, 2 runs (7 atoms): 4 s (45 k-points) and 8 s (192 k-points) on 4 vCPUs (AMD EPYC).", "r²SCAN single point with band energies, 4 runs (7 atoms, 45 k-points): from 6 s (bands at 14 k-points) to 11 s (bands at 39 k-points) on 4 vCPUs (AMD EPYC), summing to 35 s.", "r²SCAN+SOC single point with band energies, 3 runs (7 atoms, 45 k-points): from 7 s (bands at 32 k-points) to 27 s (bands at 266 k-points) on 16 vCPUs (AMD EPYC), summing to 53 s.", "BoltzTraP2, band interpolation and Boltzmann transport (7 atoms, 7 bands, 450 irreducible k-points): 4 s on 4 vCPUs (Intel Xeon).", "BoltzTraP2, band interpolation and search for valleys (7 atoms, 7 bands, 450 irreducible k-points): 3 s on 4 vCPUs (AMD EPYC).", "Together these used 18 vCPU-minutes."]}}